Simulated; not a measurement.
{"formula": "WN2", "space_group": "Fd-3m", "property": "lattice thermal conductivity", "of": {"temperature_K": 600}, "method": {"name": "the phonons' Boltzmann equation with three-phonon, four-phonon and isotope scattering, and wave-like tunnelling between branches, on forces from r²SCAN", "program": "The DFT code, phono3py 4.13 and FourPhonon 1.3, with our own scripts for the force constants", "known_error": "In our tests near 300 K, some in PBEsol, crystals that were too anharmonic for this method or had imaginary modes came out at 0.3 to 4 times the measured value."}, "notes": ["Wavevectors q are in the reciprocal axes of the conventional cell.", "The values leave out spin–orbit coupling."], "caution": "Some of these results are doubtful; see the notes after them.", "values": {"conductivity_W_per_m_K": null}, "structure": {"origin_choice": 2, "cell": {"a": 8.504}, "sites": [["W", "8a", 0.125, 0.125, 0.125], ["N", "16c", 0, 0, 0]], "relaxed_in": "r²SCAN", "starting_structure": "a calculated one from the Materials Project"}, "ground_state": {"method": "r²SCAN", "program": "dft", "energy_above_hull_meV_per_atom": 166, "magnetic_order": "none"}, "notes_on_the_results": {"notes": ["The conductivity isn't settled, since at 600 K the calculated widths of its phonons are on average 35.5% of their frequencies, counting none as over 100%, and we trust this perturbation theory only up to 8%. Without four-phonon scattering, whose calculated rates are unsure once they are so high, the mean width would be 17.9%. The fitted force constants give no imaginary phonon.", "The solution itself came to 1.14 W/(m K), as a mean over directions. That and the figures below may be far off, and count as no values. In our tests, crystals that were too anharmonic mostly came out at 0.4 to 0.9 times their measured conductivities, but CuI at 4 times. The force constants were fitted to the forces in 78 randomly displaced supercells, with Born charges found by perturbation theory with r²SCAN.", "The heat capacity is 1.45 MJ/(m³ K). In displacements as large as classical thermal motion's, the cubic forces are 19% of the harmonic ones. The strongest bonds set that figure, which says little of a loosely held atom. Over all the modes, most of which carry little heat, the phonons' widths are on average 35.5% of their frequencies, and would be 17.9% without four-phonon scattering. Four-phonon collisions make 55% of the scattering of those that carry the heat.", "Half of the heat is carried by phonons below 155 cm⁻¹, and nine tenths below 708, in a spectrum that reaches 1244 and whose widest gap runs from 388 to 670. Half is carried by free paths of over 0.38 nm, in modes that hold 15% of the heat capacity. Half is carried by phonons that are faster than 4.2 km/s, and half by those that live longer than 0.08 ps. These medians follow whichever modes still carry the heat, so more scattering can raise them.", "By frequency, in steps of 100 cm⁻¹ from zero, the shares of the heat are 41, 19, 23, 6, 0, 0, 0 and 7%, with 4% above 800. By branch, counted from the lowest at each wavevector, the first 6 carry 9, 29, 6, 5, 8 and 9%, and the other 12 together 33%.", "These are the 8 modes with the largest shares of the heat on this mesh of 2,197 wavevectors, each with its number of equivalent wavevectors, its frequency, speed and lifetime, and their joint share: branch 2 at q = (7/13, 7/13, 5/13), ×24, 33 cm⁻¹, 5.8 km/s, 0.67 ps, 1.4%; branch 2 at q = (3/13, 3/13, 1/13), ×24, 29 cm⁻¹, 4.1 km/s, 0.98 ps, 1.1%; branch 2 at q = (7/13, 5/13, 5/13), ×24, 33 cm⁻¹, 5.7 km/s, 0.50 ps, 1.1%; branch 2 at q = (4/13, 2/13, 0), ×24, 32 cm⁻¹, 2.8 km/s, 2.0 ps, 1.0%; branch 2 at q = (6/13, 6/13, 4/13), ×24, 32 cm⁻¹, 5.7 km/s, 0.47 ps, 1.0%; branch 2 at q = (4/13, 4/13, 2/13), ×24, 31 cm⁻¹, 4.9 km/s, 0.62 ps, 1.0%; branch 2 at q = (4/13, 2/13, 2/13), ×24, 31 cm⁻¹, 3.9 km/s, 0.87 ps, 0.9%; branch 2 at q = (8/13, 6/13, 4/13), ×48, 49 cm⁻¹, 4.4 km/s, 0.31 ps, 0.8%. The modes nearest Γ also stand for the longer waves that the mesh misses, so their shares, and those of the lowest frequencies, depend on the mesh. The four-phonon rates are sampled at random, so the lifetime and share of a mode that is scattered mostly that way can be far off.", "It would be 140% higher without four-phonon scattering, the same with one isotope of each element, and 3% lower by relaxation times, which treat every collision as resisting the flow. The rise without four-phonon scattering is more than those collisions' share suggests, partly since it rests on modes with little other scattering, which are sampled coarsely. Tunnelling between modes gives 54% of it, or 0.62 W/(m K), which is left out of the shares of the heat above. In grains of 100 nm, whose walls scatter every phonon, it is 1.14 W/(m K), or 100% as much. That includes 0.62 W/(m K) of tunnelling, which was calculated again with the walls' scattering added to the modes' widths. Of the heat in those grains, tunnelling aside, half is carried below 156 cm⁻¹ and nine tenths below 712, and the lowest three branches carry 44%. Tunnelling isn't calculated again for the mean values without four-phonon scattering and with one isotope of each element, but is held at 0.62 W/(m K).", "By the fitted force constants, the lowest optical mode at Γ is 60 cm⁻¹, with 100% of its kinetic energy on N; and the lowest mode of the waves that double the cell, at L, is 10 cm⁻¹, moving the atoms mostly across the wavevector, with 80% of its kinetic energy on W and 20% on N. Under 40 cm⁻¹ the fit can be off by tens of cm⁻¹, and can hide a weak instability. A mode can be low because its atoms are heavy, so these shares needn't show which atom is held most loosely.", "At 600 K its phonons are strongly damped. Heat then also shifts their frequencies, which is left out, and can change the value by a third or more.", "In its harmonic spectrum, by frozen waves, a mode at Γ or on the zone's boundary is too soft, beside the calculation's noise, to be sure of its frequency or that it's real.", "The remaining notes are on the crystal's structure and ground state.", "The crystal's relaxation moved far from the starting structure.", "The crystal's relaxation began in space group I-42d with 6 atoms in the primitive cell, and ended within 0.03 Å of the higher symmetry of space group Fd-3m.", "Another structure of this formula, one from the Materials Project in space group P6_3/mmc, lies 59 meV per atom below the crystal.", "At its size, the gap in r²SCAN is typically 20 to 40% too narrow, by our tests, and can be under half the real one."]}, "run_times": {"this_property": ["Drawing of randomly displaced supercells: 1 s on 4 vCPUs (AMD EPYC).", "r²SCAN single point, 78 runs: from 8 s (18 atoms, 12 k-points) to 28 s (30 atoms, 9 k-points) on 4 vCPUs (AMD EPYC), summing to 24 min.", "r²SCAN single point, 4 runs: from 8 s (18 atoms, 36 k-points) to 15 s (30 atoms, 3×3×3 k-mesh) on 16 vCPUs (AMD EPYC), summing to 48 s.", "r²SCAN DFPT permittivity and Born charges with their ground state (6 atoms, 5×5×5 k-mesh, 8×8×8 k-mesh for the density and further k-points of its own for the field's response): 1.9 min on 4 vCPUs (AMD EPYC).", "phono3py and FourPhonon, phonon Boltzmann transport with three-phonon scattering and randomly sampled four-phonon processes, after a fit of force constants to given forces (6 atoms, 2,197 three-phonon q-points): 82 s on 16 vCPUs (AMD EPYC).", "Together these used 2.3 vCPU-hours."]}}